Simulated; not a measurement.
{"formula": "Rb2CN2", "space_group": "C2/m", "property": "effective masses", "method": {"name": "r²SCAN without spin–orbit coupling or phonons, as the bare bands' conductivity masses, averaged over each edge's carriers at 300 K", "program": "The DFT code and BoltzTraP2 26.3.1", "known_error": "We have no test on bands as narrow as its holes', whose masses depend strongly on the functional, and whose real carriers often hop as small polarons, while in our tests the electrons' masses of 12 semiconductors were 8% off HSE06's."}, "notes": ["A carrier's mass is the harmonic mean over directions.", "The distance to the next band is the least at one k-point, among the states within 0.1 eV of the edge.", "Values are capped at 50 mₑ. A heavier mass is only rough, and the interpolation's noise can make it far too light.", "The remaining notes are on the crystal's structure and ground state.", "The gap in r²SCAN is typically 20 to 30% too narrow, by our tests."], "caution": "The crystal's structure or ground state is in some doubt; see the notes after the results.", "structure": {"cell": {"a": 6.083, "b": 5.989, "c": 5.979, "beta": 108.53}, "sites": [["Rb", "4i", 0.3234, 0, 0.7126], ["C", "2a", 0, 0, 0], ["N", "4i", 0.1545, 0, 0.1935]], "relaxed_in": "r²SCAN", "starting_structure": "a calculated one from the Materials Project"}, "values": {"electron_mass_mₑ": 0.61, "electron_masses_by_direction_mₑ": {"at 4° from [101]": 0.53, "at 3° from [10−1]": 0.65, "along b": 0.66}, "electron_density_of_states_mass_mₑ": 0.61, "effective_density_of_conduction_states_at_300_K_per_cm3": 1.2e+19, "conduction_bottom_at": "Γ", "distance_to_the_next_conduction_band_eV": 1.02, "hole_mass_mₑ": 3.1, "hole_masses_by_direction_mₑ": {"along b": 1.1, "at 12° from the normal to the ab plane": 11, "at 12° from a": "over 50"}, "hole_density_of_states_mass_mₑ": 9.2, "effective_density_of_valence_states_at_300_K_per_cm3": 7e+20, "valence_top_at": "Γ", "distance_to_the_next_valence_band_eV": 0.03}, "ground_state": {"method": "r²SCAN", "program": "dft", "energy_above_hull_meV_per_atom": 0, "magnetic_order": "none"}, "notes_on_the_results": {"notes": ["Holes, whose edge lies at Γ: 1.13 mₑ along b, 11.3 at 12° from the normal to the ab plane and 92 at 12° from a, with a harmonic mean of 3.05. Their density-of-states mass, with all bands and valleys, is 9.20 mₑ. At the edge's own wavevector, the next band lies 0.12 eV lower. Among the states within 0.1 eV of the edge, that vertical distance falls to about 0.03 eV.", "The remaining notes are on the crystal's structure and ground state.", "Only estimates put some other structures of this formula higher, so one may still be lower. They rest partly on a stored DFT result in the DFT code's r²SCAN, and partly on a structure that a learned potential relaxed, and DFT didn't."]}, "run_times": {"this_property": ["r²SCAN single point with band energies, 5 runs (5 atoms, 96 k-points): from 9 s (bands at 172 k-points) to 14 s (bands at 320 k-points) on 4 vCPUs (AMD EPYC), summing to 55 s.", "BoltzTraP2, band interpolation and Boltzmann transport (5 atoms, 3 bands, 563 irreducible k-points): 12 s on 4 vCPUs (AMD EPYC).", "Together these used 4.5 vCPU-minutes."]}}